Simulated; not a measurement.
{"series": "The Sc adatom on ScAl (CsCl type)", "what_changes": "the face", "about": "These values are gathered from the members' own records, and the series may have further members that aren't given here. A pair of members is compared in the methods that have both. The methods disagree on it if two put it in opposite orders, each by more than any stated margin, and it's otherwise too close to tell if one is within that margin. Signs are counted likewise. A percentage is null where the mean size is within the margin. Agreement between methods doesn't show that they're right.", "quantities": [{"quantity": "its migration barrier in the easiest direction, in eV", "methods_and_checks": ["Plane-wave DFT, on the structures of each member's meta-GGA, which began from a learned potential's search. PBEsol and RPBE are single points. A migration barrier is the highest saddle of the lowest route found on which the defect advances without end, over the lowest form that has the same atoms, which needn't lie on that route. The faces are bare and relaxed, and are ideal cuts unless a note says otherwise. A plane's energy here is the mean of an ideal cut's two sides, so a single face of another plane can be lower. This method missed its lab check. The main method differed from 11 measured barriers of a metal's own adatom, on faces of Al, Cu, Ir, Rh and W, by 22% on average (9 too high), and gave no value for 1 more. Our limit for passing is 20%. Vacancies, formation energies and compounds' faces are unchecked."], "members": [{"member": "(100)", "note": "Its cell has 63 sites. In r²SCAN the Sc adatom on (100) rests at 0 K as Sc on Al's site and Al adatom, which is 0.01 eV lower, and its barrier counts from there.", "r²SCAN": 0.78, "PBEsol": 0.76, "RPBE": 0.74}, {"member": "(111)"}]}, {"quantity": "its activation energy in the easiest direction, with its effective formation from the bulk at the exact composition, in eV", "methods_and_checks": ["Plane-wave DFT, on the structures of each member's meta-GGA, which began from a learned potential's search. PBEsol and RPBE are single points. A migration barrier is the highest saddle of the lowest route found on which the defect advances without end, over the lowest form that has the same atoms, which needn't lie on that route. The faces are bare and relaxed, and are ideal cuts unless a note says otherwise. A plane's energy here is the mean of an ideal cut's two sides, so a single face of another plane can be lower. This method missed its lab check. The main method differed from 11 measured barriers of a metal's own adatom, on faces of Al, Cu, Ir, Rh and W, by 22% on average (9 too high), and gave no value for 1 more. Our limit for passing is 20%. Vacancies, formation energies and compounds' faces are unchecked."], "members": [{"member": "(100)", "note": "Its cell has 63 sites. In r²SCAN the Sc adatom on (100) rests at 0 K as Sc on Al's site and Al adatom, which is 0.01 eV lower, and its barrier counts from there.", "r²SCAN": 1.49, "PBEsol": 1.61, "RPBE": 1.28}, {"member": "(111)"}]}]}